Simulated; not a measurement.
{"formula": "Ni5Zn2Si", "space_group": "I4/mmm", "property": "orbital make-up of the electronic states", "method": {"name": "r²SCAN, with Löwdin's projections of the states", "program": "our DFT code", "known_error": "In our tests on 61 crystals, our DFT code and VASP agreed within 0.05 eV on a centre and 1 point on a share nine times in ten, but another choice of orbitals often changes a share by 10 to 60% of itself, and typically moves a centre by 0.1 eV, or by 0.3 for an early metal's d and 0.7 for a metal's p."}, "notes": ["Our DFT code projects the states on free atoms' orbitals, made orthogonal by Löwdin's method, and our own script averages over energy, so counts and shares are approximate.", "A shell's centre is the mean energy of the middle 80% of its filled states, over all its element's atoms, and its marks are the means around their 10% and 90% points. Its count includes its share of the bonds, so a formally empty shell has one too.", "In our tests against measurement (in arXiv:1505.05245 and arXiv:2007.11150), r²SCAN put the d states of Zn and Cd 1.6 to 3.2 eV too high.", "Energies are from the Fermi level, and states are counted down to −12 eV, or −17 for Zn 3d and Si 3p. A shell may have gaps between its marks, so its centre is a mean and needn't be a level. Weight in a distant band can pull a mark far out, and the centre too.", "Densities of states are of both spins, and are converged to about 5%, except beside narrow peaks and in dips. Those at the Fermi level are averaged over about 0.1 eV, so beside a steep edge they take in its tail.", "The rest of the states lies in shells that aren't named, such as most elements' outer s, or in no orbital, as between the atoms. Most metals' empty p shells aren't projected on, so their neighbours' counts and shares take in part of that weight."], "values": {"filled_shells": {"Ni 3d": {"electrons_per_atom": 9.0, "centre_eV": -2.03, "lower_mark_eV": -4.0, "upper_mark_eV": -0.6}, "Zn 3d": {"electrons_per_atom": 10.0, "centre_eV": -7.61, "lower_mark_eV": -8.1, "upper_mark_eV": -6.9}, "Si 3p": {"electrons_per_atom": 3.1, "centre_eV": -5.03, "lower_mark_eV": -7.4, "upper_mark_eV": -2.2}}, "states_at_the_fermi_level_per_eV_per_atom": 0.51, "mean_states_per_eV_per_atom_in_ranges_from_the_fermi_level": {"−1.5 to 0 eV": 1.48, "−0.3 to 0 eV": 1.11, "0 to 0.3 eV": 0.45, "0 to 1.5 eV": 0.39}, "shares_at_the_fermi_level_percent": {"Ni 3d": 73, "Si 3p": 7, "Zn 3d": 1, "the rest": 20}, "states_at_the_fermi_level_per_eV_per_atom_of_its_element": {"Ni 3d": 0.59, "Zn 3d": 0.014, "Si 3p": 0.27}}, "structure": {"cell": {"a": 3.671, "c": 13.079}, "sites": [["Ni", "2a", 0, 0, 0], ["Ni", "8g", 0, 0.5, 0.1183], ["Zn", "4e", 0, 0, 0.2473], ["Si", "2b", 0, 0, 0.5]], "relaxed_in": "r²SCAN", "starting_structure": "a calculated one from the Alexandria database"}, "ground_state": {"method": "r²SCAN", "program": "our DFT code", "energy_above_hull_meV_per_atom": 39, "magnetic_order": "none"}, "notes_on_the_results": {"notes": ["Within 1.5 eV of the Fermi level the density of states, per eV and atom and averaged over about 0.1 eV, is highest (2.76) at the lower end of that range. Within 1.5 eV of the Fermi level it is lowest (0.28) at the upper end of that range."]}, "run_times": {"this_property": ["Our DFT code, r²SCAN single point with density of states (8 atoms, 10×10×10 k-mesh, 19×19×19 k-mesh for the density of states): 21 s on 16 vCPUs (AMD EPYC)."]}}